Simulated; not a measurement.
{"material": "amorphous SiO₂/largely crystalline HfO₂ with an oxide layer of 50% Al and 50% Be, at 3.6×10¹⁴ cations/cm²", "family": "thinner and thicker dipole layers between amorphous silica and largely crystalline hafnia", "design": {"dopant": "Be", "codopant": "Al", "share": 50, "cations": 4}, "added_cations_1e14_per_cm2": {"Al": 1.81, "Be": 1.81}, "method": "Learned potentials made this structure. NEP89 quenched the two films, and PET-MAD relaxed them, and then, with every mass set to 25 u, melted the middle of the stack at 5000 K, held it at 3200 K for 4.5 ps, cooled it to 1400 K in 9 ps and then to 100 K, and relaxed it. r²SCAN at 500 eV (PAW, Γ point, dipole correction) then relaxed it for up to 12 steps, towards 0.12 eV/Å. Atoms tagged 0 stayed where the potentials put them, and those tagged 2 moved as one body. The undoped stacks' and crystalline oxides' values were calculated beforehand in the DFT code, with the same PAW files. A threshold shift is the vacuum step of a blank, which is the same stack with a layer of HfO₂, less this stack's. The blank's layer has as many cations as this one. What HSE06 adds to the blank is taken from a blank with eight. No cell was tested for whether bonds still join the silica to the hafnia.", "check_against_measurements": "At this dose the method failed its check. With La, Al and Y, mean shifts from the blank were 0.165 V off, where predicting no shift gives 0.166, though the three came out in the measured order. From the stack with no layer, which wasn't the check's zero, they were 0.05 V off. The measured values were interpolated or scaled from other doses, and the other elements and quantities are unchecked at this one. Measured with Al alone, in other stacks: +40 mV for each 10¹⁴/cm² (Suarez-Segovia et al., IEEE Electron Device Letters), and +0.12 V for 0.56 nm of its oxide (Zheng et al., IEEE Transactions on Electron Devices, 2022). No measured shift was compared for Be.", "limits": "There is no silicon channel, gate metal or fixed charge, and the layer was put at the interface by hand. The potentials have no explicit long-range electrostatics. PET-MAD's energies favour large dipoles more than r²SCAN's do, so it probably exaggerates differences between layers. The slab's free faces can set its gap. The melt's height is fixed by an assumed volume for each oxide, which the added thickness mostly repeats.", "note": "This is one small glass. Its step scatters from glass to glass by 0.6 to 1.2 V, depending on the layer, so only the mean of many is a prediction. A state's shares are as the DFT code divides it among the atoms, and another division would give other shares.", "zero_of_the_shifts": "The blank only adds HfO₂ to HfO₂, which should shift nothing, yet its vacuum step lies 0.21 ± 0.05 V from that of the stack with no layer, for an unknown cause. So the zero of these shifts is unsure by about that much, and those from the blank were mostly more negative than the measured ones.", "threshold_shift_of_all_cells_V": {"mean": 0.135, "standard_error": 0.071, "cells": 126, "mean_from_the_stack_with_no_layer": 0.341}, "r2SCAN": {"vacuum_step_hafnia_less_silica_eV": -1.587, "slab_gap_eV": 4.135, "highest_filled_state_shares": {"Si": 0.0, "O": 0.95, "Hf": 0.05, "Be": 0.0, "Al": 0.0}, "lowest_empty_state_shares": {"Si": 0.0, "O": 0.46, "Hf": 0.54, "Be": 0.0, "Al": 0.0}, "threshold_shift_V": 0.985, "largest_force_left_eV_per_angstrom": 0.051, "dopants": {"Al": {"effective_coordination_number": 3.64, "oxygen_bond_angstrom": 1.775, "share_of_its_oxygens_on_Si": 0.71, "share_of_its_oxygens_on_Hf": 0.29}, "Be": {"effective_coordination_number": 3.41, "oxygen_bond_angstrom": 1.585, "share_of_its_oxygens_on_Si": 0.29, "share_of_its_oxygens_on_Hf": 1.0}}, "Si_O_Si_bridges": 43, "oxygens_on_one_Si": 10, "O_O_bonds": 0}, "structure_from_the_learned_potentials": {"cell_angstrom": [10.5, 10.5, 27.0], "elements": "Si Si O O O O O Si O O Si O O O Si O O O Si O O Si Si O O O O Si O O O O Si O Si O Si O Si O O O O O Si O Si Si Si O O Si Si O O O O O O Si O O O O O Si O Si Si O Si O O O O Hf O Hf Hf Hf O O O O O O Hf Hf Hf O O O Hf Hf Hf O O O O O Hf O O O O Hf Hf O O Hf O Hf O O O Hf Hf O O O Hf Hf O O Hf O Hf Hf O Hf O Hf O O O O O O O O O O O O O O Be O O Be Al Al O", "tags": "000111010100000011001001000110110001111011011111100000000101101100010110222122122112112112122112112122221111222212121212121111222122111111112222111111111", "positions_angstrom": [[7.484, 8.54, 6.091], [7.099, 0.85, 6.079], [1.597, 6.34, 5.748], [5.842, 0.373, 12.114], [5.041, 4.552, 11.953], [8.284, 0.102, 11.286], [4.735, 9.194, 8.757], [2.596, 8.819, 11.815], [6.748, 2.186, 5.213], [0.242, 0.548, 10.778], [2.865, 2.581, 6.216], [6.34, 3.605, 7.324], [8.898, 7.745, 6.138], [1.711, 3.65, 5.779], [1.023, 4.974, 6.39], [5.766, 0.5, 6.979], [4.62, 1.088, 14.316], [7.705, 4.587, 11.957], [5.43, 6.338, 5.854], [4.28, 2.982, 5.576], [6.652, 2.479, 10.948], [6.027, 9.98, 8.23], [9.657, 0.68, 7.91], [9.575, 2.992, 10.998], [5.428, 6.012, 7.47], [2.886, 7.628, 7.705], [1.308, 4.886, 7.992], [5.304, 0.972, 15.807], [1.124, 6.511, 10.732], [9.919, 5.189, 6.198], [6.528, 0.346, 9.477], [6.663, 4.988, 15.713], [6.574, 5.019, 8.106], [10.076, 2.051, 8.704], [5.82, 3.424, 5.783], [1.54, 2.897, 10.032], [6.852, 0.847, 10.968], [4.935, 2.376, 16.637], [1.768, 6.188, 12.21], [6.456, 7.503, 5.425], [1.17, 8.804, 12.553], [9.306, 5.635, 10.176], [7.07, 8.876, 7.639], [3.178, 7.195, 12.195], [6.412, 4.076, 11.132], [6.432, 4.794, 9.684], [9.208, 4.52, 11.353], [4.396, 0.802, 12.722], [9.542, 9.924, 10.492], [3.097, 2.569, 7.815], [2.08, 8.963, 5.619], [1.762, 10.338, 6.45], [2.645, 7.499, 6.101], [8.332, 1.097, 7.099], [2.472, 10.2, 7.893], [7.482, 9.965, 5.279], [10.321, 6.966, 8.149], [2.599, 8.861, 10.175], [4.007, 6.961, 5.411], [10.279, 6.905, 9.841], [3.533, 9.931, 12.488], [2.395, 1.121, 5.695], [9.3, 9.998, 8.899], [3.471, 4.324, 9.763], [0.201, 0.15, 6.779], [9.241, 6.435, 7.028], [7.943, 5.784, 7.719], [0.147, 2.085, 10.211], [3.154, 8.936, 8.627], [9.783, 8.306, 10.574], [2.336, 3.729, 8.805], [5.884, 4.93, 5.127], [5.661, 4.26, 19.857], [5.663, 7.761, 19.85], [8.189, 0.767, 20.051], [0.249, 8.472, 14.407], [8.186, 7.765, 20.048], [4.404, 0.76, 21.434], [2.702, 9.558, 16.571], [9.654, 4.263, 21.446], [2.934, 7.757, 20.041], [6.988, 8.055, 15.93], [1.566, 7.65, 16.069], [0.414, 0.773, 19.853], [3.74, 2.072, 11.988], [9.641, 8.262, 16.396], [4.406, 4.258, 21.44], [0.386, 4.112, 14.517], [5.943, 7.862, 17.674], [5.694, 2.512, 21.814], [7.764, 3.096, 18.0], [0.41, 4.261, 19.863], [9.655, 7.764, 21.435], [8.253, 9.832, 16.404], [2.869, 3.007, 16.979], [3.255, 2.506, 21.869], [1.406, 9.568, 18.171], [7.175, 9.381, 18.167], [0.446, 9.515, 21.797], [10.203, 3.048, 16.17], [1.823, 9.511, 20.33], [0.412, 7.759, 19.852], [2.938, 0.764, 20.044], [3.256, 9.508, 21.855], [6.198, 6.7, 13.279], [9.739, 3.742, 18.005], [6.136, 4.191, 17.359], [6.651, 6.061, 18.187], [8.505, 6.019, 21.868], [9.658, 0.765, 21.438], [5.665, 0.771, 19.855], [1.819, 2.511, 20.343], [0.993, 6.487, 13.663], [5.694, 9.512, 21.802], [3.878, 6.055, 14.619], [7.071, 6.013, 20.339], [0.344, 1.083, 15.396], [8.186, 4.264, 20.06], [2.015, 4.326, 15.74], [3.256, 6.014, 21.865], [3.053, 6.142, 16.354], [7.073, 9.515, 20.338], [4.103, 4.679, 17.357], [10.209, 4.922, 12.527], [0.247, 7.292, 17.76], [2.219, 1.184, 16.425], [4.403, 7.758, 21.429], [1.818, 6.008, 20.342], [8.507, 9.514, 21.866], [7.492, 6.516, 14.688], [0.445, 6.015, 21.814], [7.07, 2.515, 20.345], [4.009, 7.818, 17.102], [9.076, 7.506, 13.65], [6.883, 0.658, 15.782], [9.518, 10.198, 14.711], [9.792, 0.51, 17.241], [4.564, 10.246, 16.582], [1.422, 2.783, 18.291], [9.286, 5.308, 14.75], [8.507, 2.513, 21.873], [5.694, 6.012, 21.806], [0.446, 2.51, 21.816], [2.935, 4.26, 20.057], [1.581, 9.933, 14.964], [0.546, 2.293, 13.861], [0.322, 0.267, 18.332], [9.652, 5.632, 17.714], [2.426, 4.727, 12.411], [9.848, 6.162, 13.504], [4.609, 6.088, 13.053], [3.455, 3.69, 11.419], [1.813, 6.124, 18.176]]}, "structure_after_r2SCAN": {"cell_angstrom": [10.5, 10.5, 27.0], "elements": "Si Si O O O O O Si O O Si O O O Si O O O Si O O Si Si O O O O Si O O O O Si O Si O Si O Si O O O O O Si O Si Si Si O O Si Si O O O O O O Si O O O O O Si O Si Si O Si O O O O Hf O Hf Hf Hf O O O O O O Hf Hf Hf O O O Hf Hf Hf O O O O O Hf O O O O Hf Hf O O Hf O Hf O O O Hf Hf O O O Hf Hf O O Hf O Hf Hf O Hf O Hf O O O O O O O O O O O O O O Be O O Be Al Al O", "tags": "000111010100000011001001000110110001111011011111100000000101101100010110222122122112112112122112112122221111222212121212121111222122111111112222111111111", "positions_angstrom": [[7.484, 8.54, 6.091], [7.099, 0.85, 6.079], [1.597, 6.34, 5.748], [5.922, 0.348, 12.072], [5.1, 4.55, 11.906], [8.348, 0.097, 11.269], [4.735, 9.194, 8.757], [2.697, 8.822, 11.746], [6.748, 2.186, 5.213], [0.296, 0.54, 10.747], [2.865, 2.581, 6.216], [6.34, 3.605, 7.324], [8.898, 7.745, 6.138], [1.711, 3.65, 5.779], [1.023, 4.974, 6.39], [5.766, 0.5, 6.979], [4.695, 1.159, 14.204], [7.766, 4.574, 11.945], [5.43, 6.338, 5.854], [4.28, 2.982, 5.576], [6.722, 2.468, 10.928], [6.027, 9.98, 8.23], [9.657, 0.68, 7.91], [9.604, 2.982, 10.985], [5.428, 6.012, 7.47], [2.886, 7.628, 7.705], [1.308, 4.886, 7.992], [5.488, 1.087, 15.643], [1.185, 6.506, 10.633], [9.919, 5.189, 6.198], [6.572, 0.344, 9.456], [6.775, 5.127, 15.428], [6.574, 5.019, 8.106], [10.076, 2.051, 8.704], [5.82, 3.424, 5.783], [1.566, 2.9, 10.013], [6.927, 0.838, 10.937], [5.152, 2.506, 16.436], [1.866, 6.198, 12.086], [6.456, 7.503, 5.425], [1.264, 8.816, 12.428], [9.324, 5.628, 10.122], [7.07, 8.876, 7.639], [3.28, 7.198, 12.043], [6.478, 4.058, 11.115], [6.471, 4.787, 9.68], [9.25, 4.519, 11.297], [4.475, 0.811, 12.631], [9.599, 9.911, 10.476], [3.097, 2.569, 7.815], [2.08, 8.963, 5.619], [1.762, 10.338, 6.45], [2.645, 7.499, 6.101], [8.332, 1.097, 7.099], [2.472, 10.2, 7.893], [7.482, 9.965, 5.279], [10.321, 6.966, 8.149], [2.599, 8.88, 10.138], [4.007, 6.961, 5.411], [10.304, 6.898, 9.814], [3.63, 9.925, 12.428], [2.395, 1.121, 5.695], [9.325, 9.987, 8.891], [3.498, 4.346, 9.72], [0.201, 0.15, 6.779], [9.241, 6.435, 7.028], [7.943, 5.784, 7.719], [0.182, 2.08, 10.198], [3.154, 8.936, 8.627], [9.83, 8.294, 10.555], [2.347, 3.738, 8.79], [5.884, 4.93, 5.127], [5.891, 4.434, 19.569], [5.894, 7.935, 19.563], [8.419, 0.941, 19.764], [0.371, 8.562, 14.253], [8.416, 7.939, 19.76], [4.635, 0.934, 21.147], [2.904, 9.692, 16.303], [9.884, 4.437, 21.158], [3.165, 7.931, 19.754], [7.152, 8.212, 15.65], [1.728, 7.776, 15.843], [0.644, 0.947, 19.565], [3.816, 2.058, 11.869], [9.786, 8.387, 16.18], [4.636, 4.432, 21.152], [0.543, 4.24, 14.316], [6.124, 8.044, 17.396], [5.925, 2.686, 21.526], [7.948, 3.261, 17.738], [0.64, 4.435, 19.576], [9.885, 7.938, 21.147], [8.432, 9.987, 16.143], [3.085, 3.132, 16.698], [3.485, 2.68, 21.581], [1.631, 9.743, 17.894], [7.386, 9.543, 17.896], [0.676, 9.689, 21.51], [10.378, 3.156, 15.946], [2.053, 9.685, 20.042], [0.642, 7.933, 19.565], [3.169, 0.938, 19.756], [3.486, 9.682, 21.568], [6.342, 6.828, 12.986], [9.928, 3.883, 17.76], [6.317, 4.363, 17.106], [6.851, 6.242, 17.895], [8.735, 6.193, 21.58], [9.888, 0.938, 21.15], [5.895, 0.945, 19.567], [2.049, 2.685, 20.055], [1.115, 6.52, 13.542], [5.924, 9.686, 21.514], [4.062, 6.186, 14.413], [7.301, 6.187, 20.052], [0.537, 1.203, 15.128], [8.416, 4.438, 19.772], [2.19, 4.458, 15.516], [3.486, 6.187, 21.578], [3.222, 6.27, 16.132], [7.303, 9.689, 20.05], [4.286, 4.811, 17.106], [10.293, 4.989, 12.4], [0.432, 7.434, 17.514], [2.428, 1.308, 16.141], [4.633, 7.932, 21.142], [2.048, 6.182, 20.054], [8.737, 9.688, 21.578], [7.621, 6.652, 14.421], [0.675, 6.189, 21.526], [7.301, 2.688, 20.057], [4.19, 7.945, 16.829], [9.223, 7.601, 13.427], [7.063, 0.804, 15.511], [9.685, 10.325, 14.464], [9.996, 0.638, 16.984], [4.788, 10.359, 16.456], [1.653, 2.92, 18.012], [9.422, 5.441, 14.609], [8.737, 2.687, 21.586], [5.924, 6.186, 21.519], [0.677, 2.684, 21.529], [3.165, 4.434, 19.769], [1.731, 10.035, 14.728], [0.722, 2.429, 13.619], [0.559, 0.45, 18.052], [9.856, 5.767, 17.468], [2.464, 4.72, 12.331], [9.979, 6.252, 13.361], [4.768, 6.173, 12.857], [3.511, 3.689, 11.36], [2.0, 6.267, 17.927]]}, "run_times": ["melt and quench of 2 cells with the learned potential PET-MAD, 64 runs (153 atoms): 2,022 to 5,559 s each on 4 vCPUs (AMD EPYC, Intel Xeon).", "r²SCAN relaxation, 128 runs (153 atoms): 87 to 717 s each on 16 vCPUs (AMD EPYC, Intel Xeon).", "HSE06 single point, 4 runs (153 atoms): 352 to 826 s each on 16 vCPUs (AMD EPYC, Intel Xeon)."]}